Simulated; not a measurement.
{"formula": "Er2Si2O7", "space_group": "P2_1/c", "property": "electric field gradients and quadrupole couplings", "method": {"name": "r²SCAN", "program": "our DFT code", "known_error": "In our tests on 74 crystals, 83 quadrupole couplings of various elements lay typically 10% from the measured ones, and within 25% four times in five, though small ones can be far off."}, "notes": ["The gradients are for atoms at rest. Vzz is the tensor's principal value of largest size. A coupling is the size of eQVzz/h, for the isotope's tabulated quadrupole moment Q (Stone, IAEA, INDC(NDS)-0833, 2021). A site's number counts its element's sites in the structure's order.", "Any hyperfine field from the 4f moments of Er is left out.", "The remaining notes are on the crystal's structure and ground state.", "Er is calculated as trivalent, with its 4f electrons held in the core, so their moment and levels are left out. Its PAW file is pslibrary's, regenerated with an added f projector that was set by agreement with VASP.", "The gap in r²SCAN is usually too narrow, but the 4f levels that are left out, above all Pr's and Tb's, can really lie inside a wide gap, and make the real one narrower still."], "values": {"sites": {"Er": {"Vzz_1e21_V_per_m2": null}, "Si": {"Vzz_1e21_V_per_m2": 1.89, "asymmetry": 0.59}, "O1": {"Vzz_1e21_V_per_m2": 9.23, "asymmetry": 0.16, "Vzz_axis": "towards a neighbouring Si", "isotope": "17O", "quadrupole_coupling_size_MHz": 5.72, "highest_NQR_line_MHz": 1.71}, "O2": {"Vzz_1e21_V_per_m2": 5.25, "asymmetry": 0.49, "Vzz_axis": "towards a neighbouring Si", "isotope": "17O", "quadrupole_coupling_size_MHz": 3.25, "highest_NQR_line_MHz": 0.935}, "O3": {"Vzz_1e21_V_per_m2": 4.62, "asymmetry": 0.06, "Vzz_axis": "towards a neighbouring Si", "isotope": "17O", "quadrupole_coupling_size_MHz": 2.86, "highest_NQR_line_MHz": 0.857}, "O4": {"Vzz_1e21_V_per_m2": 5.21, "asymmetry": 0.51, "Vzz_axis": "towards a neighbouring Si", "isotope": "17O", "quadrupole_coupling_size_MHz": 3.23, "highest_NQR_line_MHz": 0.925}}}, "structure": {"cell": {"a": 4.696, "b": 10.723, "c": 5.529, "beta": 96.13}, "sites": [["Er", "4e", 0.3895, 0.1508, 0.5929], ["Si", "4e", 0.1401, 0.6128, 0.3547], ["O", "2a", 0, 0, 0], ["O", "4e", 0.1194, 0.2034, 0.2544], ["O", "4e", 0.2955, 0.5512, 0.1316], ["O", "4e", 0.3778, 0.6836, 0.5405]], "relaxed_in": "r²SCAN", "starting_structure": "a measured one from the Crystallography Open Database"}, "ground_state": {"method": "r²SCAN", "program": "our DFT code", "energy_above_hull_meV_per_atom": 0, "magnetic_order_without_4f_moments": "none"}, "notes_on_the_results": {"notes": ["In 10²¹ V/m², Vzz comes out as +20.2 (asymmetry 0.47) at Er. That isn't given as a value, since the 4f electrons are frozen as a round shell, which leaves out their own gradient.", "By Löwdin's projections, O1's p orbital along the axis of Vzz holds 1.59 electrons, and the two across it 1.82 each on average; O2's p orbital along the axis of Vzz holds 1.62 electrons, and the two across it 1.75 each on average; O4's p orbital along the axis of Vzz holds 1.62 electrons, and the two across it 1.75 each on average. These counts move charge from anions to cations, so they compare only between sites with like neighbours, and to about 0.03 electron. In our tests such counts followed large changes of a gradient, but not always those of about 10%."]}, "run_times": {"this_property": ["Our DFT code, r²SCAN single point with electric field gradients (22 atoms, 144 k-points): 10 s on 16 vCPUs (AMD EPYC).", "Our DFT code, r²SCAN single point (22 atoms, 144 k-points): 18 s on 16 vCPUs (AMD EPYC).", "Together these used 7.5 vCPU-minutes."]}}